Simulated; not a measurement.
{"formula": "Rb6Cl5", "space_group": "C2/m", "property": "barrier to an ion's migration", "of": {"ion": "Cl", "charge": -1, "mechanism": "vacancy", "path": "the easiest that leads in all three directions"}, "method": {"name": "r²SCAN+rVV10 in a supercell, on paths from nudged elastic bands in the learned potential PET-OMat", "program": "The DFT code, with UPET 0.3.1 and ASE 3.30 for the paths", "known_error": "For halide vacancies in seven simple salts in our tests, plain r²SCAN missed measured barriers by about 0.15 eV on average, and made the fluorides' too low; the highest of those barriers is about 1.0 eV; none of those tests was on a magnet."}, "notes": ["The barrier is the least energy, above the lowest form of one isolated vacancy, at which the hops that were found join into one network in three directions. The energy to make the vacancy, its binding to other defects, and zero-point motion are left out.", "The potential's own figures come from structures that the learned potential PET-OMat relaxed and DFT didn't. The potential was trained on PBE, and has no notion of charge.", "An element's sites are numbered in the order in which the structure lists them.", "The search follows a limited number of forms and hops, and can miss a lower path.", "Fixed settings of the search for hops, unless a run says otherwise: BFGS relaxes the defect's forms to 0.015 eV/Å or for 150 steps, whichever comes first. Each hop is first relaxed halfway along, in up to 5 of the roomiest ways past the atoms in between. Only hops that may bear on a barrier, and a few more, get a band, by one of those ways. Another way gets one only if its middle lies below that band's top, so a lower way can be missed. A band starts with 5 to 9 images between its ends, and has springs of 1 eV/Å² and the improved tangent. FIRE moves it to 0.3 eV/Å or for 25 steps, and then, with its top image climbing and looser limits for the others, to 0.04 eV/Å or for 80 steps. A band that passes a resting place is split there. A top image that hasn't settled is then moved on its own, by BFGS. A hop is given up if its ends relax to other places, if over 0.12 eV/Å is left on its top image, or if an atom jumps over 2.2 Å between images. In a larger cell BFGS relaxes each form and saddle to 0.01 eV/Å or for 110 steps, with a saddle kept from moving along its unstable mode, or along its band if none is found. It counts as lost there if its fastest atom's distance to one of its 4 nearest neighbours changes by over 0.3 Å. Any band still running 120 minutes into the search is stopped, and so is any relaxation at 180 minutes.", "Fixed settings of the denser bands in PET-OMat: up to 12 hops that still have no saddle, and may decide the easiest path or the barrier that was asked for, get such bands from two starts, and keep the lower. Those have 7 to 35 images between their ends, whatever number the run has set, and springs of 5 eV/Å². FIRE moves them whole for up to 250 steps, and only then do their top images climb, by BFGS. They are given up 220 minutes into the search, and in this potential the search's other two limits on time are 180 minutes longer than usual.", "Fixed settings of DFT's correction of a hop: it takes up to 10 quasi-Newton steps, which start from the potential's force constants and move no atom over 0.2 Å. They end once the next is predicted to change the energy by under 0.02 eV, or 0.06 after the last that is allowed, and that change is added. A saddle whose first forces reach 0.15 eV/Å (rms) is also tested by a step off it, if any step is left.", "The remaining notes are on the crystal's structure and ground state.", "r²SCAN+rVV10 can choose the wrong magnetic order, or give one to a crystal that really has none."], "caution": "Some of these results are doubtful; see the notes after them.", "values": {"barrier_in_all_three_directions_eV": 1.07, "hops_calculated_in_DFT": [{"between": "Cl3 and Cl1", "length_Å": 6.58, "saddle_above_the_lowest_form_eV": 0.94}, {"between": "Cl2 and Cl2", "length_Å": 4.65, "direction": "in the ab plane", "saddle_above_the_lowest_form_eV": 1.03}, {"between": "Cl1 and Cl2", "length_Å": 4.65, "direction": "along b", "saddle_above_the_lowest_form_eV": 1.07}, {"between": "Cl3 and Cl2", "length_Å": 4.65, "direction": "along [101]", "saddle_above_the_lowest_form_eV": 1.07}, {"between": "Cl3 and Cl1", "length_Å": 4.65, "direction": "in the bc plane", "saddle_above_the_lowest_form_eV": 1.09}, {"between": "Cl3 and Cl2", "length_Å": 6.58, "saddle_above_the_lowest_form_eV": 1.09}, {"between": "Cl3 and Cl2", "length_Å": 4.65, "direction": "in the bc plane", "saddle_above_the_lowest_form_eV": 1.1}, {"between": "Cl3 and Cl2", "length_Å": 6.58, "direction": "along [1 0 −1]", "saddle_above_the_lowest_form_eV": 1.11}, {"between": "Cl3 and Cl3", "length_Å": 4.65, "direction": "along b", "saddle_above_the_lowest_form_eV": 1.12}, {"between": "Cl2 and Cl2", "length_Å": 4.67, "direction": "along b", "saddle_above_the_lowest_form_eV": 1.22}, {"between": "Cl3 and Cl3", "length_Å": 4.66, "direction": "in the ab plane", "saddle_above_the_lowest_form_eV": 1.22}], "energy_above_the_lowest_form_eV": {"the form that turned up along a path": 0.0, "Cl3": 0.26, "Cl1": 0.31, "Cl2": 0.32}, "neighbours_of_the_moving_ion": {"at_the_limiting_saddle": "2 Rb at 3.01 Å, 4 more Rb at 3.56 to 3.85 Å and 4 Cl at 4.07 to 4.11 Å", "nearest_other_atom_there": "Rb at 5.22 Å", "nearest_Rb_there_had_they_not_moved": "2.32 Å", "nearest_Rb_when_it_is_on_its_lattice_site": "6 at 3.29 Å"}, "by_the_learned_potential_alone": {"barrier_in_all_three_directions_without_size_correction_eV": 1.04, "energies_along_the_limiting_hop_without_size_correction_eV": [0.29, 0.41, 0.63, 0.85, 0.98, 1.04, 1.02, 0.9, 0.69, 0.44, 0.29], "limiting_hop_bows_by_Å": 0.0}}, "structure": {"cell": {"a": 8.063, "b": 13.963, "c": 8.063, "beta": 109.5}, "sites": [["Rb", "4i", 0.2481, 0, 0.7521], ["Rb", "8j", 0.2486, 0.1678, 0.2492], ["Cl", "2a", 0, 0, 0], ["Cl", "4g", 0, 0.3329, 0], ["Cl", "4h", 0, 0.1665, 0.5]], "relaxed_in": "r²SCAN+rVV10", "starting_structure": "a calculated one from the Alexandria database"}, "ground_state": {"method": "r²SCAN+rVV10", "program": "dft", "energy_above_hull_meV_per_atom": 36, "magnetic_order": "ferromagnetic", "kind_of_order_is_decided_in_this_method": false}, "notes_on_the_results": {"notes": ["The supercell has 55 atoms and repeats every 13.2 Å, with the crystal's lattice held. The vacancy is made by removing Cl⁻, against a uniform background charge, so no polaron goes with it. The crystal's gap is too narrow to tell whether the vacancy keeps that charge, or passes some of it to the bands.", "As the potential relaxes it in this supercell, without DFT, the vacancy can rest in several forms. The lowest turned up only along one of the paths, and is spread out, with 2 Cl atoms off their sites in place of 3, whose sites span 8.06 Å. Another, which is 0.25 eV higher, is at Cl3. Another, which is 0.29 eV higher, is at Cl1. Another, which is 0.29 eV higher, is at Cl2.", "The path passes a resting place that DFT didn't calculate, and that the potential, on a structure that it alone relaxed, puts within 0.05 eV of the lowest form. If DFT had it lower than that form, the barrier would be higher by the difference.", "The barrier isn't corrected for the strain between the defect and its periodic copies, which is often worth 0.1 eV. The potential's correction, from a cell of 275 atoms (21.3 Å), wasn't applied, since not every form and saddle could be followed into that cell. By a sum over point charges, the charge's interaction with its copies makes the barrier too high by about 1.1 eV divided by the static permittivity, which wasn't calculated.", "The supercell's net moment is 3.0 μB with the vacancy at rest, and 4.5 at the saddle. Each was started from one pattern of spins, and other states of the spins or orbitals, which weren't searched, could shift the barrier.", "On the potential's vacancy and saddle, r²SCAN+rVV10 found forces of 0.08 eV/Å (rms). Relaxing them in r²SCAN+rVV10 moved atoms by up to 0.19 Å. That took 1 step for the vacancy and 1 step for the saddle.", "Of 12 candidate hops, the potential has a finished band for each. With no correction for the cell's size, it has the limiting hop's top at 1.04 eV. The lowest hop that this calculation left to the potential is one from Cl1 to Cl2, of 4.66 Å in the ab plane, with its top at 1.16 eV.", "The easiest path, which crosses the crystal along [101], takes 0.94 eV, by a calculation that rests partly on structures which only the potential relaxed. As the potential relaxes it, the path of the 0.94 eV hop bows 3.2 Å, so there may be other ways between its ends, which weren't followed.", "To the potential this lattice is squeezed, with a mean pressure of 1.0 GPa, which can shift its own values. PET-OMat takes no spins as input, and learned mostly from parallel ones.", "In the supercell the potential has 1.02 eV for the saddle that limits its own easiest path, and on the same structures, with no atom moved, a second potential, MACE-MPA-0, has 0.98 eV.", "The remaining notes are on the crystal's structure and ground state.", "The magnetic order is undecided, since a rougher run with opposed spins, which are slight within the atomic spheres, ended near or below parallel spins and wasn't followed up.", "In r²SCAN+rVV10, a gap as narrow as this crystal's is often half the real one, or less."]}, "run_times": {"this_property": ["The learned potential PET-OMat, relaxations and nudged elastic bands for a vacancy's hops, then single points of the smaller cell in MACE-MPA-0 (54 atoms, at least 12 paths, minima and saddles relaxed again with 274 atoms): 18 min on 16 vCPUs (AMD EPYC).", "The learned potential PET-OMat, finite-difference Hessian to precondition DFT's steps, 15 runs (54 atoms): 18 to 25 s each on 4 vCPUs (Intel Xeon), summing to 5.3 min.", "r²SCAN+rVV10 single point, 33 runs (54 atoms, 4 k-points, spin-polarised, charged cell): 33 to 79 s each on 16 vCPUs (Intel Xeon), summing to 26 min.", "Together these used 12 vCPU-hours."]}}